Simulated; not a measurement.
{"formula": "SrTe", "space_group": "Fm-3m", "property": "point defect", "of": {"defect": "Te vacancy"}, "method": {"name": "r²SCAN+rVV10 supercell at one k-point, searched from several starting structures in PBEsol, corrected for its size, and set against HSE06's band edges", "program": "VASP 6.6.1, with our DFT code for the band edges and the permittivity, and pydefect 0.10.1 for the correction", "known_error": "Seven anion vacancies' levels were 0.6 eV from measured ones on average; formation energies were 0.5 eV off for Schottky and Frenkel pairs, nearly all in halides, and a like calculation of neutral oxygen vacancies was 0.8 eV off."}, "notes": ["Charges from +2 to 0 were calculated, in a supercell of 54 atoms whose images lie 14.1 Å apart. There, at one mean-value k-point, away from Γ, VASP relaxed seven defect structures with PBEsol, and then, with r²SCAN+rVV10, the best at each charge that the defect held. A relaxation stops, often at its first step in the second functional, once it is predicted to gain under 4 meV more in the first or 8 meV in the second, and that gain is counted. One that runs out of steps may have up to 50 meV left. The size correction (after Kumagai and Oba) uses a static permittivity of 10.2.", "The remaining notes are on the crystal's structure and ground state.", "The gap in r²SCAN+rVV10 is typically 20 to 30% too narrow, by our tests.", "With spin–orbit coupling a gap in r²SCAN+rVV10 is usually too narrow, so it needn't be nearer the real one than the gap without."], "caution": "Some of these results are doubtful; see the notes after them.", "values": {"host_band_gap_eV": 2.45, "stable_charges": [2, 1, 0], "further_charges_may_be_stable": true, "transition_levels": [{"charges": "+2/+1", "above_valence_band_eV": 1.01, "below_conduction_band_eV": 1.43}, {"charges": "+1/0", "above_valence_band_eV": 2.05, "below_conduction_band_eV": 0.4}], "formation_energy_with_fermi_level_at_valence_band_top_eV": {"+2": -2.47, "+1": -1.46, "0": 0.59}, "formation_energy_with_fermi_level_in_mid_gap_eV": -0.23, "growth_for_these_energies": {"favours_the_defect": "most", "chemical_potentials_from_elements_at_0_K_eV": {"Te": -4.08}, "in_equilibrium_with": ["elemental Sr"]}, "opposite_growth": {"chemical_potentials_from_elements_at_0_K_eV": {"Te": 0.0}, "in_equilibrium_with": ["elemental Te"], "adds_to_formation_energy_eV": 4.08}, "unpaired_electrons": {"+2": 0, "+1": 1, "0": 0}, "capture_of_a_carrier": {"charge_before": 2, "captures": "electron", "zero_phonon_line_eV": 1.43, "relaxation_energy_eV": 0.4, "mean_phonon_energy_meV": 14, "huang_rhys_factor": 28.5, "classical_barrier_to_nonradiative_capture_eV": 0.67, "emission_peak_if_radiative_eV": 1.03, "emission_width_at_300_K_eV": 0.34}}, "structure": {"cell": {"a": 6.666}, "sites": [["Sr", "4a", 0, 0, 0], ["Te", "4b", 0.5, 0.5, 0.5]], "relaxed_in": "r²SCAN+rVV10", "starting_structure": "a calculated one from the Materials Project"}, "ground_state": {"method": "r²SCAN+rVV10", "program": "our DFT code", "energy_above_hull_meV_per_atom": 0, "magnetic_order": "none"}, "notes_on_the_results": {"notes": ["Aligned by the mean electrostatic potential, HSE06's valence-band top lies 0.26 eV below r²SCAN+rVV10's, and its conduction-band bottom 0.13 eV above r²SCAN+rVV10's, whose gap is 2.05 eV with the supercell's settings. These values leave out spin–orbit coupling, which narrows the ground state's gap by 0.27 eV. Unless it is said below, a deep level stays put while those edges move, so its depth changes by that edge's shift.", "At a charge of +2, its 6 nearest Sr (at first 3.33 Å away) move about 0.25 Å outwards. At a charge of +1, with one unpaired electron and 64% of the atoms' spin on six Sr and two Te, its 6 nearest Sr (at first 3.33 Å away) move about 0.05 Å outwards. At a charge of 0, its 6 nearest Sr (at first 3.33 Å away) move about 0.05 Å inwards.", "At a charge of +2 the defect can capture an electron from the conduction-band bottom, which frees 1.43 eV. The atoms then move, by 4.2 amu^½ Å in mass-weighted distance, and give 0.40 eV to phonons, so the emission peaks at 1.03 eV. Of that relaxation, 0.15 eV is the correction for the cell's size, mostly for the ions' polarisation beyond it. The motion and its forces are only those within the cell. By the forces that set off that motion, the phonons' mean energy is 14 meV, and so the Huang–Rhys factor is 29. That makes the band 0.18 eV wide at half its height in the cold, and 0.34 eV at 300 K. The two states' parabolas cross 0.67 eV up, which is the classical barrier to capture without light. Any error in HSE06's gap passes into these energies. Stiff modes rule the phonons' mean energy, so the Huang–Rhys factor is a lower bound. In our tests in GaN, this method's emission peaks were 0.15 to 0.9 eV too low.", "No run was made at a negative charge, since the search stops where PBEsol shows no level of the defect's own for more electrons, so such a state isn't ruled out.", "With the Fermi level less than 1.46 eV above the valence-band top its energy is below zero, so it would form until it had pushed the Fermi level back.", "HSE06 often makes so wide a gap too narrow, by a few tenths of an eV or, in the widest, by over 2 eV, so levels may lie further from one edge or both than is given, and one just inside the true gap may be missed. The edges' error also passes into the formation energies of charged states, and of those with a shallow or localised carrier."]}, "run_times": {"this_property": ["Our DFT code, r²SCAN single point, 2 runs (2 atoms): 5 s (8×8×8 k-mesh) and 6 s (5×5×5 k-mesh) on 4 vCPUs (AMD EPYC).", "Our DFT code, r²SCAN single point with band energies, 4 runs (2 atoms): from 4 s (5×5×5 k-mesh, bands at 6 k-points) to 6 s (5×5×5 k-mesh, bands at 12 k-points) on 4 vCPUs (AMD EPYC), summing to 21 s.", "Our DFT code, HSE06 single point with band energies (2 atoms, 5×5×5 k-mesh, bands at 1 k-point): 5 s on 16 vCPUs (AMD EPYC).", "Our DFT code, r²SCAN DFPT Γ-point phonons, permittivity and Born charges with their ground state (2 atoms, 6×6×6 k-mesh, further k-points of its own for the field's response): 11 s on 4 vCPUs (AMD EPYC).", "pydefect, finite-size charge corrections, 8 runs: 2 s each on 4 vCPUs, summing to 16 s.", "Its runs, timed or not, include those on the perfect crystal, and any on an element, but not those behind its hull of competing phases."]}}